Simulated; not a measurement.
{"formula": "Ca2YNbO6", "space_group": "P2_1/c", "property": "phonon spectrum", "method": {"name": "harmonic phonons by finite displacements in r²SCAN", "program": "Our DFT code for the forces and phonopy 4.13 for the interpolation, with our own scripts for the force constants and sums", "known_error": "In our tests of r²SCAN on insulators without moments, the highest optical frequency at Γ, without any longitudinal shift, was typically 1.3% from the measured one (91 crystals) and the entropy at 298 K 1.2% (62), with nine in ten within about 6 and 4%, but one soft polar mode was 30% too low."}, "notes": ["The force constants are from frozen waves at 8 distinct wavevectors, on a superlattice that is at least 11 Å across.", "The LO–TO splitting is from Born charges and ε∞ found by perturbation theory in our DFT code with r²SCAN.", "The sums over the modes are given whether or not the crystal survives to each temperature, and leave out anharmonicity and thermal expansion.", "An instability between the calculated wavevectors could be missed, as could a weak one to a uniform strain.", "The Debye temperature is that of a Debye spectrum with the same mean frequency, and can lie far from the usual one, which rests on the sound waves.", "The dispersion's lines are in the reciprocal axes of the conventional cell, and run from Γ up to the wave that doubles the primitive cell. A point with * is interpolated, which is least sure for the lowest branches, and can make a real mode imaginary. At ζ = 0 the longitudinal modes have their shift for that direction.", "Wavevectors q are in the reciprocal axes of the conventional cell.", "The remaining notes are on the crystal's structure and ground state.", "In a wide-gap oxide of Ti, V, Nb, Ta, Mo or W, the gap in r²SCAN is typically 0 to 15% below the measured edge of absorption, by our tests."], "structure": {"cell": {"a": 5.582, "b": 5.817, "c": 9.787, "beta": 124.66}, "sites": [["Ca", "4e", 0.2618, 0.0546, 0.7465], ["Y", "2a", 0, 0, 0], ["Nb", "2d", 0.5, 0, 0.5], ["O", "4e", 0.1531, 0.0489, 0.2666], ["O", "4e", 0.2655, 0.6835, 0.0548], ["O", "4e", 0.3877, 0.2148, 0.0663]], "relaxed_in": "r²SCAN", "starting_structure": "a calculated one from the Materials Project"}, "values": {"has_imaginary_modes": false, "highest_frequency_cm-1": 768, "optical_frequencies_at_gamma_cm-1": [75, 95, 116, 129, 131, 132, 138, 147, 155, 168, 174, 180, 190, 191, 195, 197, 208, 211, 216, 221, 240, 252, 252, 260, 261, 264, 280, 284, 296, 313, 318, 322, 331, 340, 350, 370, 378, 393, 407, 414, 434, 434, 440, 448, 471, 474, 486, 495, 503, 525, 529, 536, 548, 553, 675, 762, 768], "frequencies_at_zone_boundary_cm-1": {"q = (1/2, 1/2, 1/2)": [53, 53, 96, 96, 118, 118, 126, 126, 133, 133, 145, 145, 158, 158, 184, 184, 191, 191, 204, 204, 208, 208, 231, 231, 249, 249, 253, 253, 278, 278, 301, 301, 313, 313, 350, 350, 372, 372, 386, 386, 401, 401, 407, 407, 447, 447, 470, 470, 490, 490, 505, 505, 537, 537, 542, 542, 684, 684, 761, 761], "q = (0, 0, 1/2)": [72, 72, 79, 79, 101, 101, 133, 133, 146, 146, 156, 156, 172, 172, 182, 182, 195, 195, 205, 205, 218, 218, 235, 235, 248, 248, 261, 261, 273, 273, 303, 303, 311, 311, 342, 342, 352, 352, 369, 369, 420, 420, 426, 426, 450, 450, 456, 456, 486, 486, 515, 515, 524, 524, 550, 550, 695, 695, 765, 765], "q = (1/2, 0, 0)": [79, 91, 91, 102, 102, 111, 113, 125, 134, 134, 134, 151, 163, 173, 179, 191, 196, 199, 203, 207, 219, 240, 245, 253, 255, 258, 262, 263, 278, 284, 298, 307, 318, 320, 333, 335, 356, 363, 371, 374, 380, 385, 409, 421, 457, 468, 471, 473, 507, 508, 515, 515, 522, 531, 534, 541, 710, 716, 760, 761], "q = (0, 1/2, 0)": [83, 83, 96, 96, 112, 112, 128, 128, 137, 137, 153, 153, 168, 168, 183, 183, 193, 193, 201, 201, 225, 225, 239, 239, 254, 254, 281, 281, 284, 284, 296, 296, 322, 322, 340, 340, 354, 354, 371, 371, 405, 405, 415, 415, 447, 447, 465, 465, 493, 493, 519, 519, 532, 532, 545, 545, 712, 712, 760, 760], "q = (0, 1/2, 1/2)": [86, 86, 95, 95, 119, 119, 122, 122, 131, 131, 140, 140, 182, 182, 185, 185, 208, 208, 210, 210, 228, 228, 248, 248, 262, 262, 276, 276, 279, 279, 296, 296, 305, 305, 340, 340, 356, 356, 381, 381, 395, 395, 418, 418, 448, 448, 466, 466, 499, 499, 517, 517, 530, 530, 544, 544, 717, 717, 760, 760], "q = (1/2, 0, 1/2)": [87, 87, 98, 98, 108, 108, 117, 117, 126, 126, 138, 138, 179, 179, 181, 181, 194, 194, 217, 217, 226, 226, 235, 235, 247, 247, 260, 260, 288, 288, 298, 298, 317, 317, 341, 341, 357, 357, 370, 370, 390, 390, 413, 413, 457, 457, 472, 472, 508, 508, 511, 511, 529, 529, 540, 540, 709, 709, 761, 761], "q = (1/2, 1/2, 0)": [98, 98, 109, 109, 115, 115, 125, 125, 134, 134, 136, 136, 160, 160, 169, 169, 180, 180, 202, 202, 209, 209, 235, 235, 261, 261, 273, 273, 288, 288, 300, 300, 329, 329, 350, 350, 367, 367, 374, 374, 395, 395, 406, 406, 444, 444, 476, 476, 501, 501, 511, 511, 528, 528, 542, 542, 690, 690, 761, 761]}, "dispersion_cm-1": {"(ζ, 0, 0)": {"ζ = 0": [0, 0, 0, 95, 100, 116, 131, 131, 132, 145, 147, 155, 168, 174, 189, 190, 191, 195, 200, 211, 216, 221, 240, 252, 252, 252, 261, 262, 264, 281, 284, 299, 313, 318, 322, 331, 342, 368, 378, 393, 407, 412, 433, 434, 439, 440, 448, 471, 480, 486, 503, 516, 529, 536, 548, 553, 675, 715, 762, 768], "ζ = 1/4*": [63, 72, 80, 97, 107, 110, 120, 128, 135, 138, 145, 148, 162, 174, 175, 181, 192, 201, 205, 210, 227, 231, 233, 248, 249, 257, 269, 271, 274, 284, 287, 308, 311, 320, 329, 338, 340, 359, 370, 374, 402, 405, 414, 423, 450, 458, 459, 469, 494, 497, 511, 519, 529, 534, 542, 547, 691, 713, 763, 765], "ζ = 1/2": [79, 91, 91, 102, 102, 111, 113, 125, 134, 134, 134, 151, 163, 173, 179, 191, 196, 199, 203, 207, 219, 240, 245, 253, 255, 258, 262, 263, 278, 284, 298, 307, 318, 320, 333, 335, 356, 363, 371, 374, 380, 385, 409, 421, 457, 468, 471, 473, 507, 508, 515, 515, 522, 531, 534, 541, 710, 716, 760, 761]}, "(0, ζ, 0)": {"ζ = 0": [0, 0, 0, 75, 96, 121, 129, 132, 132, 138, 147, 155, 169, 180, 185, 190, 195, 197, 199, 209, 214, 216, 221, 247, 252, 254, 260, 261, 264, 280, 296, 306, 313, 322, 331, 340, 350, 370, 378, 393, 394, 414, 425, 433, 434, 440, 448, 471, 474, 495, 500, 525, 529, 535, 548, 553, 675, 726, 762, 768], "ζ = 1/4*": [56, 60, 104, 107, 107, 112, 117, 120, 129, 136, 144, 161, 162, 174, 180, 183, 188, 195, 198, 213, 216, 217, 241, 242, 251, 255, 267, 271, 283, 285, 303, 305, 309, 312, 338, 348, 351, 362, 364, 392, 400, 401, 422, 432, 439, 441, 452, 471, 482, 500, 503, 519, 527, 539, 548, 552, 686, 724, 760, 766], "ζ = 1/2": [83, 83, 96, 96, 112, 112, 128, 128, 137, 137, 153, 153, 168, 168, 183, 183, 193, 193, 201, 201, 225, 225, 239, 239, 254, 254, 281, 281, 284, 284, 296, 296, 322, 322, 340, 340, 354, 354, 371, 371, 405, 405, 415, 415, 447, 447, 465, 465, 493, 493, 519, 519, 532, 532, 545, 545, 712, 712, 760, 760]}, "(0, 0, ζ)": {"ζ = 0": [0, 0, 0, 95, 112, 116, 129, 131, 132, 147, 149, 155, 168, 174, 181, 190, 191, 195, 208, 211, 216, 221, 240, 251, 252, 252, 261, 261, 264, 284, 284, 299, 313, 318, 322, 331, 350, 370, 378, 393, 407, 413, 426, 433, 434, 440, 448, 471, 483, 486, 503, 521, 529, 536, 548, 553, 675, 706, 762, 768], "ζ = 1/4*": [39, 43, 77, 93, 102, 103, 116, 133, 143, 147, 160, 162, 166, 169, 182, 186, 193, 194, 206, 208, 214, 217, 241, 247, 251, 254, 258, 260, 263, 283, 291, 303, 312, 316, 325, 339, 350, 364, 371, 384, 413, 415, 431, 431, 438, 444, 451, 467, 484, 487, 506, 520, 526, 531, 549, 552, 681, 704, 763, 768], "ζ = 1/2": [72, 72, 79, 79, 101, 101, 133, 133, 146, 146, 156, 156, 172, 172, 182, 182, 195, 195, 205, 205, 218, 218, 235, 235, 248, 248, 261, 261, 273, 273, 303, 303, 311, 311, 342, 342, 352, 352, 369, 369, 420, 420, 426, 426, 450, 450, 456, 456, 486, 486, 515, 515, 524, 524, 550, 550, 695, 695, 765, 765]}}, "density_of_states": {"bin_width_cm-1": 40, "percent_of_modes": [0, 2, 9, 10, 10, 8, 9, 9, 6, 7, 5, 7, 7, 7, 0, 0, 0, 3, 1, 3]}, "mean_frequency_cm-1": 322, "mean_frequency_by_element_cm-1": {"Ca": 204, "Y": 198, "Nb": 247, "O": 395}, "debye_temperature_of_the_mean_frequency_K": 618, "widest_gap_cm-1": 122, "branch_groups": [{"branches": 56, "range_cm-1": [0, 553], "kinetic_energy_percent": {"O": 58, "Ca": 21, "Y": 11, "Nb": 10}}, {"branches": 2, "range_cm-1": [675, 726], "kinetic_energy_percent": {"O": 90}}, {"branches": 2, "range_cm-1": [757, 768], "kinetic_energy_percent": {"O": 98}}], "zero_point_energy_meV_per_atom": 59.9, "vibrational_free_energy_meV_per_atom": {"50 K": 60, "100 K": 58, "200 K": 49, "298 K": 31, "600 K": -60, "1000 K": -238}, "vibrational_entropy_J_per_K_mol_atoms": {"50 K": 1.1, "100 K": 4.9, "200 K": 13.5, "298 K": 20.8, "600 K": 36.2, "1000 K": 48.4}, "isochoric_heat_capacity_J_per_K_mol_atoms": {"50 K": 2.9, "100 K": 8.6, "200 K": 16.3, "298 K": 20.0, "600 K": 23.5, "1000 K": 24.4}, "isochoric_specific_heat_at_298_K_J_per_g_K": 0.558, "mean_on_site_force_constant_N_per_m": {"Ca": 119, "Y": 256, "Nb": 438, "O": 175}, "rms_displacement_along_one_axis_at_298_K_Å": {"Ca": 0.09, "Y": 0.067, "Nb": 0.059, "O": 0.09}, "rms_displacement_along_one_axis_at_0_K_Å": {"Ca": 0.05, "Y": 0.035, "Nb": 0.032, "O": 0.059}, "rms_displacement_by_axis_at_298_K_Å": {"Ca": {"a": 0.088, "b": 0.082, "c": 0.094}, "Y": {"a": 0.068, "b": 0.064, "c": 0.07}, "Nb": {"a": 0.06, "b": 0.058, "c": 0.059}, "O": {"a": 0.088, "b": 0.087, "c": 0.091}}}, "ground_state": {"method": "r²SCAN", "program": "our DFT code", "energy_above_hull_meV_per_atom": 10, "magnetic_order": "none"}, "notes_on_the_results": {"notes": ["The optical frequencies at Γ are without the shift of the longitudinal modes, which takes none above the highest.", "The zone's boundary is listed only where a wave doubles the cell. The softest mode there has 41% of its kinetic energy on Ca, 36% on O and 14% on Y.", "The remaining notes are on the crystal's structure and ground state.", "An estimate puts this formula's other structure higher. It rests on a stored DFT result in VASP's r²SCAN, shifted by a fit to the scale of our DFT code's r²SCAN. Only the shift depends on a structure that a learned potential relaxed."]}, "run_times": {"this_property": ["Our DFT code, r²SCAN single point, 37 runs (20 atoms, 32 k-points): 15 to 21 s each on 4 vCPUs (AMD EPYC), summing to 10 min.", "Our DFT code, r²SCAN single point, 108 runs (40 atoms, 16 k-points): 7 to 19 s each on 16 vCPUs, summing to 21 min.", "Our DFT code, r²SCAN DFPT permittivity and Born charges with their ground state (20 atoms, 36 k-points, further k-points of its own for the field's response): 4 s on one H100 GPU.", "phonopy, phonon spectrum and thermal properties from given force constants (20 atoms): 5 s on 4 vCPUs (AMD EPYC).", "phonopy, phonon density of states from given force constants (20 atoms): 4 s on 4 vCPUs (AMD EPYC).", "phonopy, phonon dispersion from given force constants (20 atoms): 2 s on 4 vCPUs (AMD EPYC).", "Together these used 6.3 vCPU-hours and 4 s of an H100."]}}